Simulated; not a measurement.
{"formula": "ScInO3", "space_group": "Pnma", "property": "infrared spectrum", "method": {"name": "r²SCAN, from the harmonic vibrations at Γ and the Born charges", "program": "dft", "known_error": "In our tests of r²SCAN on 200 measured infrared and Raman lines of 41 crystals, half of the frequencies were within 1.6% and nine in ten within 7%, soft ones worst, but no intensity was compared with a measurement."}, "notes": ["By symmetry, the optical modes are 7Ag + 5B1g + 7B2g + 5B3g, seen in Raman spectra alone; 9B1u + 7B2u + 9B3u, seen in infrared spectra alone; and 8Au, seen in neither.", "Only a few kinds of bond are examined in naming a mode's motion, so it may also stretch others.", "The lines are at their harmonic, transverse frequencies, and a negative one is imaginary. Stability away from Γ wasn't calculated. Intensities are areas, averaged over directions and for a mole of the formula as it's written. A relative one has the largest as 100, and is null where symmetry forbids the line. Brackets give the direction of the field that is absorbed. Only the main shares of the kinetic energy are given.", "The remaining notes are on the crystal's structure and ground state.", "The gap in r²SCAN is typically 20 to 30% too narrow, by our tests."], "caution": "Some of these results are doubtful; see the notes after them.", "values": {"infrared_active_lines": 25, "strongest_line_cm-1": null, "as_calculated_for_the_unstable_structure": {"strongest_line_cm-1": 470, "its_intensity_km_per_mol": 650, "total_intensity_km_per_mol": 4499, "highest_polar_longitudinal_frequency_cm-1": 728, "lines": [{"frequency_cm-1": -139, "symmetry": "B2u (∥ b)", "relative_intensity": 43, "raman_active": false, "kinetic_energy": "O 85%"}, {"frequency_cm-1": -61, "symmetry": "Au", "relative_intensity": null, "raman_active": false, "kinetic_energy": "O 93%"}, {"frequency_cm-1": 60, "symmetry": "B3u (∥ a)", "relative_intensity": 18, "raman_active": false, "kinetic_energy": "In 41%, O 32%, Sc 27%"}, {"frequency_cm-1": 61, "symmetry": "B3g", "relative_intensity": null, "raman_active": true, "kinetic_energy": "O 58%, Sc 42%"}, {"frequency_cm-1": 97, "symmetry": "Au", "relative_intensity": null, "raman_active": false, "kinetic_energy": "In 97%"}, {"frequency_cm-1": 111, "symmetry": "B1g", "relative_intensity": null, "raman_active": true, "kinetic_energy": "O 89%"}, {"frequency_cm-1": 112, "symmetry": "B1u (∥ c)", "relative_intensity": 37, "raman_active": false, "kinetic_energy": "In 53%, O 25%, Sc 22%"}, {"frequency_cm-1": 129, "symmetry": "B2u (∥ b)", "relative_intensity": 2, "raman_active": false, "kinetic_energy": "In 85%"}, {"frequency_cm-1": 135, "symmetry": "Ag", "relative_intensity": null, "raman_active": true, "kinetic_energy": "Sc 51%, O 49%"}, {"frequency_cm-1": 147, "symmetry": "Au", "relative_intensity": null, "raman_active": false, "kinetic_energy": "In 83%, O 16%"}, {"frequency_cm-1": 153, "symmetry": "B2u (∥ b)", "relative_intensity": 12, "raman_active": false, "kinetic_energy": "In 75%"}, {"frequency_cm-1": 164, "symmetry": "B1u (∥ c)", "relative_intensity": 0, "raman_active": false, "kinetic_energy": "In 86%"}, {"frequency_cm-1": 182, "symmetry": "Ag", "relative_intensity": null, "raman_active": true, "kinetic_energy": "Sc 57%, O 43%"}, {"frequency_cm-1": 184, "symmetry": "B3u (∥ a)", "relative_intensity": 25, "raman_active": false, "kinetic_energy": "In 44%, O 29%, Sc 27%"}, {"frequency_cm-1": 185, "symmetry": "B2g", "relative_intensity": null, "raman_active": true, "kinetic_energy": "Sc 87%"}, {"frequency_cm-1": 186, "symmetry": "B1u (∥ c)", "relative_intensity": 46, "raman_active": false, "kinetic_energy": "O 36%, Sc 33%, In 31%"}, {"frequency_cm-1": 199, "symmetry": "B3u (∥ a)", "relative_intensity": 0, "raman_active": false, "kinetic_energy": "In 81%"}, {"frequency_cm-1": 217, "symmetry": "Au", "relative_intensity": null, "raman_active": false, "kinetic_energy": "Sc 93%"}, {"frequency_cm-1": 222, "symmetry": "B3u (∥ a)", "relative_intensity": 18, "raman_active": false, "kinetic_energy": "In 39%, O 37%, Sc 23%"}, {"frequency_cm-1": 225, "symmetry": "Au", "relative_intensity": null, "raman_active": false, "kinetic_energy": "In 95%"}, {"frequency_cm-1": 226, "symmetry": "B1g", "relative_intensity": null, "raman_active": true, "kinetic_energy": "Sc 65%, O 35%"}, {"frequency_cm-1": 240, "symmetry": "B1u (∥ c)", "relative_intensity": 10, "raman_active": false, "kinetic_energy": "In 39%, O 31%, Sc 30%"}, {"frequency_cm-1": 271, "symmetry": "B2g", "relative_intensity": null, "raman_active": true, "kinetic_energy": "Sc 52%, O 48%"}, {"frequency_cm-1": 285, "symmetry": "B2u (∥ b)", "relative_intensity": 5, "raman_active": false, "kinetic_energy": "In 68%, Sc 23%"}, {"frequency_cm-1": 297, "symmetry": "B3u (∥ a)", "relative_intensity": 47, "raman_active": false, "kinetic_energy": "O 84%"}, {"frequency_cm-1": 300, "symmetry": "Ag", "relative_intensity": null, "raman_active": true, "kinetic_energy": "O 85%", "motion": "stretches Sc–O"}, {"frequency_cm-1": 326, "symmetry": "B3g", "relative_intensity": null, "raman_active": true, "kinetic_energy": "Sc 52%, O 48%"}, {"frequency_cm-1": 337, "symmetry": "B2g", "relative_intensity": null, "raman_active": true, "kinetic_energy": "O 54%, Sc 46%"}, {"frequency_cm-1": 339, "symmetry": "Ag", "relative_intensity": null, "raman_active": true, "kinetic_energy": "Sc 69%, O 31%"}, {"frequency_cm-1": 347, "symmetry": "B3g", "relative_intensity": null, "raman_active": true, "kinetic_energy": "O 99%", "motion": "stretches In–O"}, {"frequency_cm-1": 348, "symmetry": "B1g", "relative_intensity": null, "raman_active": true, "kinetic_energy": "O 98%", "motion": "stretches In–O"}, {"frequency_cm-1": 363, "symmetry": "Au", "relative_intensity": null, "raman_active": false, "kinetic_energy": "O 97%", "motion": "stretches In–O"}, {"frequency_cm-1": 370, "symmetry": "B1u (∥ c)", "relative_intensity": 30, "raman_active": false, "kinetic_energy": "Sc 67%, In 23%"}, {"frequency_cm-1": 372, "symmetry": "B2g", "relative_intensity": null, "raman_active": true, "kinetic_energy": "O 91%"}, {"frequency_cm-1": 377, "symmetry": "B3u (∥ a)", "relative_intensity": 5, "raman_active": false, "kinetic_energy": "Sc 68%, In 24%"}, {"frequency_cm-1": 385, "symmetry": "B1u (∥ c)", "relative_intensity": 14, "raman_active": false, "kinetic_energy": "O 94%"}, {"frequency_cm-1": 386, "symmetry": "B2u (∥ b)", "relative_intensity": 93, "raman_active": false, "kinetic_energy": "O 79%, Sc 20%", "motion": "stretches In–O"}, {"frequency_cm-1": 434, "symmetry": "Ag", "relative_intensity": null, "raman_active": true, "kinetic_energy": "O 95%", "motion": "stretches Sc–O"}, {"frequency_cm-1": 438, "symmetry": "B3u (∥ a)", "relative_intensity": 60, "raman_active": false, "kinetic_energy": "O 93%", "motion": "stretches Sc–O"}, {"frequency_cm-1": 456, "symmetry": "B1g", "relative_intensity": null, "raman_active": true, "kinetic_energy": "O 100%", "motion": "stretches In–O"}, {"frequency_cm-1": 461, "symmetry": "Au", "relative_intensity": null, "raman_active": false, "kinetic_energy": "O 89%", "motion": "stretches Sc–O and In–O"}, {"frequency_cm-1": 469, "symmetry": "B3g", "relative_intensity": null, "raman_active": true, "kinetic_energy": "O 95%", "motion": "stretches Sc–O"}, {"frequency_cm-1": 470, "symmetry": "B1u (∥ c)", "relative_intensity": 100, "raman_active": false, "kinetic_energy": "O 88%", "motion": "stretches Sc–O"}, {"frequency_cm-1": 472, "symmetry": "B2u (∥ b)", "relative_intensity": 39, "raman_active": false, "kinetic_energy": "O 91%", "motion": "stretches Sc–O and In–O"}, {"frequency_cm-1": 490, "symmetry": "Ag", "relative_intensity": null, "raman_active": true, "kinetic_energy": "O 100%", "motion": "stretches In–O"}, {"frequency_cm-1": 494, "symmetry": "B2g", "relative_intensity": null, "raman_active": true, "kinetic_energy": "O 96%", "motion": "stretches Sc–O"}, {"frequency_cm-1": 548, "symmetry": "Ag", "relative_intensity": null, "raman_active": true, "kinetic_energy": "O 96%", "motion": "stretches Sc–O"}, {"frequency_cm-1": 564, "symmetry": "B2u (∥ b)", "relative_intensity": 0, "raman_active": false, "kinetic_energy": "O 92%", "motion": "stretches In–O"}, {"frequency_cm-1": 579, "symmetry": "B3u (∥ a)", "relative_intensity": 61, "raman_active": false, "kinetic_energy": "O 93%", "motion": "stretches In–O"}, {"frequency_cm-1": 590, "symmetry": "B1u (∥ c)", "relative_intensity": 2, "raman_active": false, "kinetic_energy": "O 95%", "motion": "stretches Sc–O and In–O"}, {"frequency_cm-1": 592, "symmetry": "B2g", "relative_intensity": null, "raman_active": true, "kinetic_energy": "O 98%", "motion": "stretches Sc–O"}, {"frequency_cm-1": 599, "symmetry": "B3u (∥ a)", "relative_intensity": 15, "raman_active": false, "kinetic_energy": "O 90%", "motion": "stretches Sc–O and In–O"}, {"frequency_cm-1": 600, "symmetry": "B1g", "relative_intensity": null, "raman_active": true, "kinetic_energy": "O 77%, Sc 23%", "motion": "stretches Sc–O and In–O"}, {"frequency_cm-1": 619, "symmetry": "Au", "relative_intensity": null, "raman_active": false, "kinetic_energy": "O 93%", "motion": "stretches In–O"}, {"frequency_cm-1": 642, "symmetry": "B3g", "relative_intensity": null, "raman_active": true, "kinetic_energy": "O 100%", "motion": "stretches In–O"}, {"frequency_cm-1": 650, "symmetry": "B1u (∥ c)", "relative_intensity": 9, "raman_active": false, "kinetic_energy": "O 94%", "motion": "stretches In–O"}, {"frequency_cm-1": 663, "symmetry": "B2g", "relative_intensity": null, "raman_active": true, "kinetic_energy": "O 100%", "motion": "stretches In–O"}]}}, "structure": {"cell": {"a": 5.539, "b": 8.197, "c": 5.263}, "sites": [["Sc", "4c", 0.0527, 0.25, 0.4791], ["In", "4a", 0, 0, 0], ["O", "4c", 0.4036, 0.25, 0.6642], ["O", "8d", 0.1839, 0.5872, 0.6797]], "relaxed_in": "r²SCAN", "starting_structure": "a guess, made by putting other elements into a known structure and scaling its cell"}, "ground_state": {"method": "r²SCAN", "program": "dft", "energy_above_hull_meV_per_atom": 141, "magnetic_order": "none"}, "notes_on_the_results": {"notes": ["The second strongest line, at 386 cm⁻¹, is 93% as strong as the strongest, so a small error could make them change places. No line or strength counts as a value, since the structure is unstable.", "The Born charges, as means over directions and each element's atoms, are 3.81 for Sc, 3.37 for In and −2.39 for O. A line's dipole needn't follow from the mean Born charges, since their principal values run from −3.29 to −1.87 for O.", "An imaginary frequency means that in r²SCAN the crystal would distort along that vibration. Moving the atoms along the vibration at 139i cm⁻¹ would lower the space group to Pna2_1.", "The remaining notes are on the crystal's structure and ground state.", "Another structure of this formula, one from OQMD in space group R-3, lies 103 meV per atom below the crystal."]}, "run_times": {"this_property": ["r²SCAN DFPT Γ-point phonons, permittivity and Born charges with their ground state (20 atoms, 36 k-points, further k-points of its own for the field's response): 49 s on 16 vCPUs (AMD EPYC)."]}}